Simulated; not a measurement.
{"formula": "C16H16Np", "space_group": "P2_1/c", "property": "magnetic ground state among collinear orders", "method": {"name": "r²SCAN+rVV10", "program": "dft", "known_error": "On compounds of Ce, Yb and the actinides in our tests, it told rightly whether a magnet has a net moment or is an antiferromagnet in 29 of 41, and gave moments to 30 of 43 that have no magnetic order."}, "notes": ["The moments are spins alone, and a site's is that within a sphere whose radius is about 0.4 of its atom's shortest bond.", "The values with spin–orbit coupling rest on a further run, with no atom moved and the spins started along c. All the others leave it out. A small change in an actinide's spin doesn't show that the coupling matters little.", "A partly filled 5f shell has several states in r²SCAN, and a calculation can end in one that is up to 0.1 eV per atom above the lowest, with another gap and another ranking of the magnetic orders.", "The moments on neptunium are the spins alone, without the orbital moment, which opposes the spin and is usually as large or larger. The real moments on neptunium, and their order, may be quite different, or they may vanish.", "r²SCAN puts the filled 5f levels of neptunium too high and the empty ones too low, so the real gap may be much wider than r²SCAN's.", "With spin–orbit coupling a gap in r²SCAN+rVV10 is usually too narrow, so it needn't be nearer the real one than the gap without."], "caution": "Some of these results are doubtful; see the notes after them.", "structure": {"cell": {"a": 6.94, "b": 8.605, "c": 11.573, "beta": 117.48}, "sites": [["Np", "2a", 0, 0, 0], ["C", "4e", 0.0541, 0.0162, 0.7878], ["C", "4e", 0.0992, 0.7004, 0.0303], ["C", "4e", 0.1275, 0.2094, 0.5162], ["C", "4e", 0.1721, 0.5222, 0.7564], ["C", "4e", 0.2356, 0.0927, 0.8857], ["C", "4e", 0.2669, 0.2055, 0.9815], ["C", "4e", 0.2811, 0.7256, 0.63], ["C", "4e", 0.3108, 0.6091, 0.7225], ["H", "4e", 0.1, 0.5758, 0.2411], ["H", "4e", 0.142, 0.6263, 0.9697], ["H", "4e", 0.2145, 0.1411, 0.604], ["H", "4e", 0.2575, 0.0671, 0.3284], ["H", "4e", 0.3878, 0.0453, 0.8962], ["H", "4e", 0.4376, 0.2246, 0.0486], ["H", "4e", 0.4319, 0.743, 0.129], ["H", "4e", 0.4781, 0.5696, 0.7738]], "relaxed_in": "r²SCAN+rVV10", "starting_structure": "a measured one from the Crystallography Open Database"}, "values": {"magnetic_order": "ferromagnetic", "kind_of_order_is_decided_in_this_method": false, "net_moment_μB_per_formula_unit": 3.0, "magnetisation_T": 0.11, "site_moments_μB": {"Np": 3.03}, "with_spin_orbit": {"sizes_of_spin_moments_μB": {"Np": 2.87}, "net_spin_moment_μB_per_formula_unit": 2.88}, "without_it_on_the_same_k_points": {"sizes_of_spin_moments_μB": {"Np": 3.03}, "net_spin_moment_μB_per_formula_unit": 3.0}}, "ground_state": {"method": "r²SCAN+rVV10", "program": "dft", "energy_above_hull_meV_per_atom": 167}, "notes_on_the_results": {"notes": ["The lowest orders that were compared lie within 1 meV per magnetic atom of each other, so in this method the crystal would order only below about 10 K, if at all, unless other pairs of spins couple more strongly.", "Its volume ends 5% smaller than in the measured structure from which it began. The calculation leaves out thermal and zero-point expansion.", "The magnetic order is undecided, since the lowest states are too close to rank with confidence. One of them has opposed spins and no net moment, and the values are for another.", "This is the lowest state found from six collinear starts. The gap depends on the order: in r²SCAN+rVV10 and on the same k-points, another state, with opposed spins and no net moment, has a gap that is 0.08 eV wider."]}}